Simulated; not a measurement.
{"formula": "CdTaSbO6", "space_group": "P-31c", "property": "orbital make-up of the electronic states", "method": {"name": "r²SCAN, with Löwdin's projections of the states", "program": "our DFT code", "known_error": "In our tests on 61 crystals, our DFT code and VASP agreed within 0.05 eV on a centre and 1 point on a share nine times in ten, but another choice of orbitals often changes a share by 10 to 60% of itself, and typically moves a centre by 0.1 eV, or by 0.3 for an early metal's d and 0.7 for a metal's p."}, "notes": ["Our DFT code projects the states on free atoms' orbitals, made orthogonal by Löwdin's method, and our own script averages over energy, so counts and shares are approximate.", "A shell's centre is the mean energy of the middle 80% of its filled states, over all its element's atoms, and its marks are the means around their 10% and 90% points. Its count includes its share of the bonds, so a formally empty shell has one too.", "What a shell has below the lowest energy that is counted, as in the 2s bands of N, O and F, is left out, so its count can be short.", "In our tests against measurement (in arXiv:1505.05245 and arXiv:2007.11150), r²SCAN put the d states of Zn and Cd 1.6 to 3.2 eV too high.", "Energies are from the valence-band top, and states are counted down to −12 eV, or −17 for Cd 4d and Sb 5s. A shell may have gaps between its marks, so its centre is a mean and needn't be a level. Weight in a distant band can pull a mark far out, and the centre too.", "The shares of the highest filled and the lowest empty state are means over any states that are degenerate with them. Those within 0.3 eV can differ, since a flatter band nearby can outweigh that state.", "The rest of the states lies in shells that aren't named, such as most elements' outer s, or in no orbital, as between the atoms. At the lowest empty state it is so large that the named shells are a poor description. Most metals' empty p shells aren't projected on, so their neighbours' counts and shares take in part of that weight.", "These states are calculated without spin–orbit coupling, which would split Sb 5p and Ta 5d.", "The remaining notes are on the crystal's structure and ground state.", "In a wide-gap oxide of Ti, V, Nb, Ta, Mo or W, the gap in r²SCAN is typically 0 to 15% below the measured edge of absorption, by our tests."], "structure": {"cell": {"a": 5.287, "c": 9.562}, "sites": [["Cd", "2b", 0, 0, 0], ["Ta", "2c", "1/3", "2/3", 0.25], ["Sb", "2d", "2/3", "1/3", 0.25], ["O", "12i", -0.001, 0.3671, 0.1381]], "relaxed_in": "r²SCAN", "starting_structure": "a calculated one from the Alexandria database"}, "values": {"filled_shells": {"Cd 4d": {"electrons_per_atom": 10.0, "centre_eV": -5.76, "lower_mark_eV": -6.2, "upper_mark_eV": -4.1}, "Ta 5d": {"electrons_per_atom": 2.3, "centre_eV": -3.4, "lower_mark_eV": -5.6, "upper_mark_eV": -1.4}, "Sb 5s": {"electrons_per_atom": 0.7, "centre_eV": -7.54, "lower_mark_eV": -7.8, "upper_mark_eV": -4.7}, "Sb 5p": {"electrons_per_atom": 1.0, "centre_eV": -4.34, "lower_mark_eV": -5.6, "upper_mark_eV": -2.4}, "O 2p": {"electrons_per_atom": 5.0, "centre_eV": -2.14, "lower_mark_eV": -5.1, "upper_mark_eV": -0.4}}, "shares_within_0.3_eV_of_the_valence_band_top_percent": {"O 2p": 95, "Cd 4d": 3, "the rest": 2}, "shares_within_0.3_eV_of_the_conduction_band_bottom_percent": {"Ta 5d": 28, "Sb 5s": 23, "O 2p": 15, "the rest": 33}, "shares_of_the_highest_filled_state_percent": {"O 2p": 92, "Cd 4d": 6, "the rest": 2}, "shares_of_the_lowest_empty_state_percent": {"Sb 5s": 23, "Ta 5d": 17, "O 2p": 12, "the rest": 48}}, "ground_state": {"method": "r²SCAN", "program": "our DFT code", "energy_above_hull_meV_per_atom": 58, "magnetic_order": "none"}, "run_times": {"this_property": ["Our DFT code, r²SCAN single point with density of states (18 atoms, 108 k-points, 864-point k-mesh for the density of states): 34 s on 16 vCPUs (Intel Xeon)."]}}